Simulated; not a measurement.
{"formula": "SrIn2S4", "space_group": "Fddd", "property": "point defect", "of": {"defect": "Sn on In's site", "site": ["In", "32h", 0.1242, 0.2507, 0.488]}, "method": {"name": "DD-RSH-CAM supercell at one k-point, with the atoms held where r²SCAN+rVV10 left them after a search in PBEsol, and corrected for its size", "program": "VASP 6.6.1, with our DFT code for the band gap and the permittivities, and pydefect 0.10.1 for the correction", "known_error": "Seventeen donors' levels were 0.19 eV from measured ones on average, but the six deeper than 0.1 eV were 0.4 off and the worst 1.7."}, "notes": ["Charges from +1 to −1 were calculated, in a supercell of 56 atoms whose images lie 12.3 Å apart. There, at one mean-value k-point, away from Γ, VASP relaxed twelve defect structures with PBEsol, and then, with r²SCAN+rVV10, the best at each charge that the defect held. A relaxation stops, often at its first step in the second functional, once it is predicted to gain under 4 meV more in the first or 8 meV in the second, and that gain is counted. One that runs out of steps may have up to 50 meV left. The size correction (after Kumagai and Oba) uses a static permittivity of 8.1 to 10.9 by axis. Of two sites it is on the one that is lowest at a charge of +1, by 0.06 eV in PBEsol. Its other charges were started only there, and on another site its levels may differ.", "Only the nearest neighbours are listed, so longer bonds may be left out.", "The remaining notes are on the crystal's structure and ground state.", "The gap in r²SCAN+rVV10 is typically 20 to 30% too narrow, by our tests."], "structure": {"origin_choice": 2, "cell": {"a": 13.066, "b": 20.901, "c": 21.098}, "sites": [["Sr", "8a", 0.125, 0.125, 0.125], ["Sr", "8b", 0.125, 0.125, 0.625], ["Sr", "16f", 0.125, 0.3717, 0.125], ["In", "32h", 0.0911, 0, 0.9464], ["In", "32h", 0.1242, 0.2507, 0.488], ["S", "32h", -0.0011, 0.0895, 0.9997], ["S", "32h", 0.006, 0.0016, 0.1565], ["S", "32h", 0.0014, 0.0888, 0.5], ["S", "32h", 0.0182, -0.0014, 0.6628]], "relaxed_in": "r²SCAN+rVV10", "starting_structure": "a measured one from the Crystallography Open Database"}, "values": {"host_band_gap_eV": 3.83, "stable_charges": [1, -1], "further_charges_may_be_stable": true, "transition_levels": [{"charges": "+1/-1", "above_valence_band_eV": 2.96, "below_conduction_band_eV": 0.86}]}, "ground_state": {"method": "r²SCAN+rVV10", "program": "our DFT code", "energy_above_hull_meV_per_atom": 0, "magnetic_order": "none"}, "notes_on_the_results": {"notes": ["VASP then ran DD-RSH-CAM on three of the defect's structures and on the perfect cell, with the atoms held. Those are the states that were stable in r²SCAN or might become so, and the hybrid hasn't tested any other charge. The valence-band top is the perfect cell's highest level, moved by r²SCAN's step from its k-point to the true top, and the gap of 3.8 eV is DD-RSH-CAM's by our DFT code. DD-RSH-CAM's share of exact exchange falls from 100% at short range to 19% at long range, which is the inverse of the crystal's electronic permittivity, and is half way between at 0.4 Å.", "As the Fermi level rises through the gap, the defect's charge goes from +1 to −1. (+1/−1) lies 2.96 eV above the valence-band top and 0.86 eV below the conduction-band bottom. It takes more than one electron at once, but there the charge 0 lies 0.04 eV higher, so near that a negative U isn't shown.", "Counting from the valence-band top, the study from r²SCAN+rVV10's energies, in HSE06's gap of 3.2 eV, has (+1/0) at 2.42 eV; (0/−1) at 2.47 eV. That puts (+1/0) 0.80 eV and (0/−1) 0.74 eV below HSE06's conduction-band bottom.", "At a charge of +1, it has 4 S at 2.36 to 2.43 Å, where In had 4 S at 2.42 to 2.51 Å. At a charge of −1, it has 4 S at 2.55 to 3.04 Å, where In had 4 S at 2.42 to 2.51 Å, and lies 0.3 Å off the site, and one S atom has moved 0.8 Å away from the defect's site."]}, "run_times": {"this_property": ["Our DFT code, r²SCAN DFPT permittivity and Born charges with their ground state (56 atoms, 16 k-points, further k-points of its own for the field's response): 1.8 min on 16 vCPUs (AMD EPYC).", "Our DFT code, RPA@r²SCAN dielectric matrix at one q-point with its ground state (56 atoms, 1 k-point, 6,009 empty bands, 100 eV screening cutoff): 19 min on 16 vCPUs (Intel Xeon).", "Our DFT code, DD-RSH-CAM single point (56 atoms, 4 k-points): 13 min on 32 vCPUs (AMD EPYC).", "Our DFT code, DD-RSH-CAM's screened stand-in single point with band energies (56 atoms, 4 k-points, bands at 2 k-points): 9.1 min on 32 vCPUs (AMD EPYC).", "Our DFT code, r²SCAN single point, 2 runs (56 atoms): 15 s (2×2×2 k-mesh) and 24 s (3×3×3 k-mesh) on 16 vCPUs (AMD EPYC).", "Our DFT code, r²SCAN single point with band energies, 2 runs (56 atoms, 2×2×2 k-mesh): 33 s (bands at 11 k-points) and 68 s (bands at 36 k-points) on 16 vCPUs (AMD EPYC).", "Our DFT code, HSE06 single point with band energies (56 atoms, 4 k-points, bands at 2 k-points): 4.2 min on 32 vCPUs (AMD EPYC).", "Our DFT code, r²SCAN single point with band energies (56 atoms, 3×3×3 k-mesh, bands at 4 k-points): 26 s on 16 vCPUs (AMD EPYC).", "Our DFT code, r²SCAN DFPT Γ-point phonons, permittivity and Born charges with their ground state (56 atoms, 16 k-points, further k-points of its own for the field's response): 10 min on 16 vCPUs (AMD EPYC).", "pydefect, finite-size charge corrections, 13 runs: 2 to 3 s each on 4 vCPUs, summing to 30 s.", "Its runs, timed or not, include those on the perfect crystal, and the semilocal search for the defect's structures."]}}